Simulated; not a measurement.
{"formula": "Cu2ZrTeS2", "space_group": "C2/m", "property": "Bader charges", "method": {"name": "r²SCAN, with Bader's analysis of the density", "program": "our DFT code", "known_error": "In our tests on over 100 crystals, our DFT code's and VASP's mean charges of an element differed by 0.01 e in the median, and by about 0.3 e at most, in perchlorates, where our DFT code's match a calculation with all the electrons."}, "notes": ["Sites are numbered by element in the order of the structure's list, and are given only where an element's atoms differ by 0.05 e or more.", "A Bader charge is not an oxidation state: in a salt it's usually smaller, and in an alloy it also counts how the atoms share the space.", "Our own script averages the atoms' charges, and gives any maximum of the density on a bond between two like atoms of a non-metal or metalloid to those atoms.", "The values leave out spin–orbit coupling.", "The remaining notes are on the crystal's structure and ground state.", "r²SCAN puts Cu's and Ag's filled d levels too high, so such a compound's gap is typically 0.6 to 1.1 eV too narrow, and can close."], "values": {"mean_charges_e": {"Cu": 0.36, "Zr": 1.95, "Te": -0.75, "S": -0.96}, "charges_of_unlike_sites_e": {"Cu1": 0.48, "Cu2": 0.25, "S1": -1.04, "S2": -0.88}, "mean_basin_volumes_Å3": {"Cu": 13.9, "Zr": 13.7, "Te": 33.8, "S": 29.2}}, "structure": {"cell": {"a": 19.519, "b": 3.905, "c": 7.324, "beta": 102.48}, "sites": [["Cu", "4i", 0.0468, 0, 0.163], ["Cu", "4i", 0.2902, 0, 0.5782], ["Zr", "4i", 0.3624, 0, 0.9624], ["Te", "4i", 0.2528, 0, 0.2208], ["S", "4i", 0.0747, 0, 0.8597], ["S", "4i", 0.4104, 0, 0.6835]], "relaxed_in": "r²SCAN", "starting_structure": "a calculated one from the Open Quantum Materials Database"}, "ground_state": {"method": "r²SCAN", "program": "our DFT code", "energy_above_hull_meV_per_atom": 52, "magnetic_order": "none"}, "run_times": {"this_property": ["Our DFT code, r²SCAN single point with Bader charges (12 atoms, 150 k-points): 43 s on 4 vCPUs (AMD EPYC)."]}}